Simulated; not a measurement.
{"formula": "HgCd3Te4", "space_group": "P-4m2", "property": "vacancy", "of": {"defect": "Hg vacancy", "charge": 0}, "method": {"name": "r²SCAN+rVV10 supercell, relaxed in a fixed cell", "program": "dft", "known_error": "In 25 pure metals the vacancy's energy was 0.3 eV from the measured one on average and up to 1.1 eV off, and five vacancies other than O's in compounds with a gap were 0.2 to 1.1 eV too low; no alloy or metallic compound was checked, and of magnetic compounds only two oxides, whose O vacancies were 0.3 and 0.9 eV too high."}, "notes": ["Only the neutral defect was calculated, though in a crystal with a gap a charged one may cost less.", "The values leave out spin–orbit coupling.", "The remaining notes are on the crystal's structure and ground state.", "The ground state's two gaps alone don't show whether spin–orbit coupling has inverted the bands.", "Without spin–orbit coupling, a narrow gap in r²SCAN+rVV10 of a compound of Sb, Te, Hg or Tl can be too wide as well as too narrow.", "With spin–orbit coupling a gap in r²SCAN+rVV10 is usually too narrow, unless the bands are inverted, so it needn't be nearer the real one than the gap without."], "structure": {"cell": {"a": 4.611, "c": 13.03}, "sites": [["Hg", "1a", 0, 0, 0], ["Cd", "1d", 0, 0, 0.5], ["Cd", "2f", 0.5, 0.5, 0.2501], ["Te", "2g", 0, 0.5, 0.1256], ["Te", "2g", 0, 0.5, 0.625]], "relaxed_in": "r²SCAN+rVV10", "starting_structure": "a calculated one from the Alexandria database"}, "values": {"formation_energy_with_its_atom_put_in_its_element_eV": null, "element_as": null, "change_of_net_moment_muB": null}, "ground_state": {"method": "r²SCAN+rVV10", "program": "dft", "energy_above_hull_meV_per_atom": 3, "magnetic_order": "none"}, "notes_on_the_results": {"notes": ["Its energy isn't settled. Of the 47 atoms over 5.4 Å away, it moves 2 by more than the 0.5 Å that is allowed. The largest such move is Hg's 0.56 Å, so the supercell may be too small for it, or the crystal unstable. In a supercell of 64 atoms that repeats every 13.0 Å, the calculation gave 1.68 eV for the vacancy, against solid Hg (space group R-3m). A lone vacancy's energy in this crystal may be very different, so nothing here counts as a value. A learned potential (PET-OMat) gave DFT its first guess. Two further starting structures for DFT had a new bond between two of the vacancy's anions. One of those gave the lowest form."]}, "run_times": {"this_property": ["The learned potential PET-OMat, relaxations of a supercell with a vacancy (63 atoms, 1 defect position): 30 s on 16 vCPUs (AMD EPYC).", "r²SCAN+rVV10 relaxation in a fixed cell, 5 runs (9 k-points): from 51 s (63 atoms, 6 steps) to 1.8 min (63 atoms, 7 steps) on 16 vCPUs (AMD EPYC), summing to 6.3 min.", "r²SCAN+rVV10 single point, 11 runs (63 atoms): from 33 s (9 k-points) to 96 s (9 k-points, spin-polarised) on 16 vCPUs (AMD EPYC), summing to 13 min.", "r²SCAN+rVV10 single point (8 atoms, 72 k-points): 12 s on 4 vCPUs (AMD EPYC).", "Together these used 5.2 vCPU-hours.", "Its runs, timed or not, include those on the perfect crystal, but not any shared ones behind its element's energy."]}}